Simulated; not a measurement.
{"formula": "NaLi2Sc3S6", "space_group": "C2/m", "property": "Bader charges", "method": {"name": "r²SCAN, with Bader's analysis of the density", "program": "our DFT code", "known_error": "In our tests on over 100 crystals, our DFT code's and VASP's mean charges of an element differed by 0.01 e in the median, and by about 0.3 e at most, in perchlorates, where our DFT code's match a calculation with all the electrons."}, "notes": ["A Bader charge is not an oxidation state: in a salt it's usually smaller, and in an alloy it also counts how the atoms share the space.", "Our own script averages the atoms' charges, and gives any maximum of the density on a bond between two like atoms of a non-metal or metalloid to those atoms.", "The remaining notes are on the crystal's structure and ground state.", "The gap in r²SCAN is typically 20 to 30% too narrow, by our tests."], "values": {"mean_charges_e": {"Na": 0.85, "Li": 0.91, "Sc": 1.88, "S": -1.39}, "mean_basin_volumes_Å3": {"Na": 8.3, "Li": 3.9, "Sc": 10.0, "S": 29.8}}, "structure": {"cell": {"a": 16.499, "b": 3.72, "c": 7.589, "beta": 104.89}, "sites": [["Na", "2a", 0, 0, 0], ["Li", "4i", 0.331, 0, 0.6627], ["Sc", "2c", 0, 0, 0.5], ["Sc", "4i", 0.3328, 0, 0.1683], ["S", "4i", 0.1637, 0, 0.5908], ["S", "4i", 0.1725, 0, 0.075], ["S", "4i", 0.4958, 0, 0.2655]], "relaxed_in": "r²SCAN", "starting_structure": "a calculated one from the Alexandria database"}, "ground_state": {"method": "r²SCAN", "program": "our DFT code", "energy_above_hull_meV_per_atom": 10, "magnetic_order": "none"}, "run_times": {"this_property": ["Our DFT code, r²SCAN single point with Bader charges (12 atoms, 200 k-points): 52 s on 4 vCPUs (Intel Xeon)."]}}